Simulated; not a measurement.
{"formula": "La2SiO5", "space_group": "P2_1/c", "property": "point defect", "of": {"defect": "interstitial O"}, "method": {"name": "HSE06 supercell at one k-point, with the atoms held where r²SCAN left them after a search in PBEsol, and corrected for its size", "program": "VASP 6.6.1, with our DFT code for the band gap and the permittivities, and pydefect 0.10.1 for the correction", "known_error": "This sort of defect wasn't checked systematically, but donors' levels deeper than 0.1 eV were 0.3 eV from measured ones on average, and anion vacancies' 0.5 eV."}, "notes": ["Charges from +2 to −2 were calculated, in a supercell of 64 atoms whose images lie 9.7 Å apart. There, at one mean-value k-point, away from Γ, VASP relaxed 17 defect structures with PBEsol, and then, with r²SCAN, the best at each charge that the defect held. A relaxation stops, often at its first step in the second functional, once it is predicted to gain under 4 meV more in the first or 8 meV in the second, and that gain is counted. One that runs out of steps may have up to 50 meV left. The size correction (after Kumagai and Oba) uses a static permittivity of 13.3 to 15.9 by axis.", "Each charge's spin was chosen in PBEsol, at a k-point that splits degenerate levels, so a higher one may be the true one. Only its likeliest places were calculated, so a lower one may have been missed. Only the nearest neighbours are listed, so longer bonds may be left out.", "The remaining notes are on the crystal's structure and ground state.", "The gap in r²SCAN is typically 20 to 30% too narrow, by our tests."], "caution": "Some of these results are doubtful; see the notes after them.", "values": {"host_band_gap_eV": 6.24, "stable_charges": [2, 1, 0, -2], "transition_levels": [{"charges": "+2/+1", "above_valence_band_eV": 0.5, "below_conduction_band_eV": 5.73}, {"charges": "+1/0", "above_valence_band_eV": 1.01, "below_conduction_band_eV": 5.22}, {"charges": "0/-2", "above_valence_band_eV": 3.11, "below_conduction_band_eV": 3.13}]}, "structure": {"cell": {"a": 9.307, "b": 7.591, "c": 7.023, "beta": 108.86}, "sites": [["La", "4e", 0.0106, 0.125, 0.233], ["La", "4e", 0.3895, 0.1566, 0.0947], ["Si", "4e", 0.299, 0.5755, 0.0421], ["O", "4e", 0.112, 0.1269, 0.9531], ["O", "4e", 0.1207, 0.6313, 0.9944], ["O", "4e", 0.2916, 0.0725, 0.3674], ["O", "4e", 0.3656, 0.0372, 0.7515], ["O", "4e", 0.4087, 0.7412, 0.0529]], "relaxed_in": "r²SCAN", "starting_structure": "a calculated one from the Materials Project"}, "ground_state": {"method": "r²SCAN", "program": "our DFT code", "energy_above_hull_meV_per_atom": 0, "magnetic_order": "none"}, "notes_on_the_results": {"notes": ["VASP then ran HSE06 on five of the defect's structures and on the perfect cell, with the atoms held. Those are the states that were stable in r²SCAN or might become so, and the hybrid hasn't tested any other charge. The valence-band top is the perfect cell's highest level, moved by r²SCAN's step from its k-point to the true top, and the gap of 6.2 eV is HSE06's by our DFT code.", "As the Fermi level rises through the gap, the defect's charge goes from +2 to +1, then 0, then −2. (+2/+1) lies 0.50 eV above the valence-band top and 5.73 eV below the conduction-band bottom. (+1/0) lies 1.01 eV above the valence-band top and 5.22 eV below the conduction-band bottom. (0/−2) lies 3.11 eV above the valence-band top and 3.13 eV below the conduction-band bottom. It takes more than one electron at once (negative U), and there the charge −1 lies 0.30 eV higher.", "Counting from the valence-band top, the study from r²SCAN's energies, in the same gap, has (+2/+1) at 0.31 eV; (+1/0) at 1.01 eV; (0/−2) at 2.98 eV.", "At a charge of −2, it has 3 La at 2.28 to 2.41 Å, 5 O at 2.47 to 2.66 Å and 1 Si at 2.70 Å. At a charge of 0, it has 1 O at 1.48 Å. At a charge of +1, with one unpaired electron and 88% of the atoms' spin on two O, it has 1 O at 1.36 Å. At a charge of +2, it has 2 O at 1.47 to 1.50 Å.", "At a charge of +1, HSE06 leaves a force of 1.3 eV/Å, net of any in the perfect cell, on an atom, so that state might gain up to some tenths of an eV by relaxing.", "Much of the conduction-band bottom lies on La, whose 4f levels r²SCAN misplaces, so the defect's levels are less sure than usual.", "In the study in r²SCAN, the last hole at a charge of +2 is bound hardly more deeply, if at all, than one that traps itself in the perfect crystal, which gains 0.65 eV with its self-interaction avoided. So it may belong or pass to the host, and that charge may not be stable. HSE06 often makes so wide a gap too narrow, by a few tenths of an eV or, in the widest, by over 2 eV, so levels may lie further from one edge or both than is given, and one just inside the true gap may be missed.", "The remaining notes are on the crystal's structure and ground state.", "Learned potentials relaxed some other structures of this formula and put them higher, and DFT didn't calculate them, so one may still be lower."]}, "run_times": {"this_property": ["Our DFT code, r²SCAN single point (32 atoms, 24 k-points): 11 s on 4 vCPUs (AMD EPYC).", "Our DFT code, HSE06 single point with band energies (32 atoms, 12 k-points, bands at 4 k-points): 3.3 min on 16 vCPUs (AMD EPYC).", "Our DFT code, r²SCAN single point with band energies (32 atoms, 54 k-points, bands at 4 k-points): 13 s on 16 vCPUs (Intel Xeon).", "Our DFT code, r²SCAN DFPT Γ-point phonons, permittivity and Born charges with their ground state (32 atoms, 24 k-points, further k-points of its own for the field's response): 65 s on 16 vCPUs (AMD EPYC).", "pydefect, finite-size charge corrections, 20 runs: 2 to 3 s each on 4 vCPUs, summing to 50 s.", "Its runs, timed or not, include those on the perfect crystal, and the semilocal search for the defect's structures."]}}